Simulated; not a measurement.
{"formula": "InCl3", "space_group": "C2/m", "property": "a calculation that gave no result", "of": "relaxed structure and ground state", "method": {"name": "AM05", "program": "VASP 6.6.1", "in_general": "The crystal is relaxed with density functional theory in VASP, a plane-wave PAW code, using AM05, a GGA functional, with spin. DFT starts from a learned potential's guess (PET-MAD or PET-OMat) where that lies near the starting structure, and from the starting structure too where the guess goes far. A few collinear magnetic orders are tried wherever a moment survives, and the relaxation keeps the starting symmetry unless such an order lowers it. All this is at 0 K, for perfectly ordered crystals, without zero-point energy, spin–orbit coupling, a Hubbard U or long-range dispersion forces. VASP gives the energies, forces and stresses, and our own optimiser moves the atoms and the cell, with the stress corrected for the finite cutoff."}, "notes": ["Its times may leave out other runs that it had begun."], "structure": {"relaxed_in": null, "starting_structure": "a calculated one from the Materials Cloud three-dimensional crystals database, as copied in the data set Massive Atomic Diversity", "before_relaxation": {"space_group": "C2/m", "cell": {"a": 6.454, "b": 11.174, "c": 6.597, "beta": 108.52}, "sites": [["In", "4g", 0, 0.1666, 0], ["Cl", "4i", 0.2167, 0, 0.2319], ["Cl", "8j", 0.2466, 0.1786, 0.7694]]}}, "notes_on_the_results": {"notes": ["The electrons did not reach self-consistency."]}, "run_times": {"this_calculation": ["VASP, AM05 single point (8 atoms, 3×3×3 k-mesh, spin-polarised, light settings): 59 s on 16 vCPUs (AMD EPYC).", "The learned potential PET-OMat, finite-difference Hessian to precondition DFT's relaxation, 5 runs (8 atoms): 11 to 16 s each on 4 vCPUs (Intel Xeon), summing to 71 s.", "VASP, AM05 relaxation, 4 runs (8 atoms): from 8.6 min (3×3×3 k-mesh, 14 steps) to 54 min (18 k-points, 10 steps) on 16 vCPUs, summing to 1.7 h.", "VASP, AM05 relaxation, with its SCF unconverged, 2 runs (8 atoms, 63 k-points): 17 to 23 min each on 16 vCPUs (AMD EPYC).", "VASP, check of an input that wasn't run, unfinished: 2 s on 16 vCPUs (Intel Xeon).", "Together these used 38 vCPU-hours."]}}